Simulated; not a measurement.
{"formula": "YFeC", "space_group": "Imma", "property": "Bader charges", "method": {"name": "r²SCAN, with Bader's analysis of the density", "program": "our DFT code", "known_error": "In our tests on over 100 crystals, our DFT code's and VASP's mean charges of an element differed by 0.01 e in the median, and by about 0.3 e at most, in perchlorates, where our DFT code's match a calculation with all the electrons."}, "notes": ["A Bader charge is not an oxidation state: in a salt it's usually smaller, and in an alloy it also counts how the atoms share the space.", "Our own script averages the atoms' charges, and gives any maximum of the density on a bond between two like atoms of a non-metal or metalloid to those atoms.", "Electrons between the atoms, as in an electride, count as an atom's unless the density has a maximum there.", "The remaining notes are on the crystal's structure and ground state.", "r²SCAN puts the magnetic metals Cr, Fe and Co too low in energy beside many of their compounds, so one that has been made can seem unstable, most of all where that element is among its competing phases.", "r²SCAN can give a metal moments that are too large, or that the real one lacks, and can choose the wrong order."], "caution": "The crystal's structure or ground state is in some doubt; see the notes after the results.", "structure": {"cell": {"a": 3.759, "b": 5.005, "c": 10.114}, "sites": [["Y", "4e", 0, 0.25, 0.1033], ["Fe", "4e", 0, 0.25, 0.6706], ["C", "4e", 0, 0.25, 0.8589]], "relaxed_in": "r²SCAN", "starting_structure": "a calculated one from the Alexandria database"}, "values": {"mean_charges_e": {"Y": 1.58, "Fe": 0.11, "C": -1.7}, "mean_basin_volumes_Å3": {"Y": 16.9, "Fe": 16.9, "C": 13.8}}, "ground_state": {"method": "r²SCAN", "program": "our DFT code", "energy_above_hull_meV_per_atom": 124, "magnetic_order": "antiferromagnetic"}, "notes_on_the_results": {"notes": ["The remaining notes are on the crystal's structure and ground state.", "Another structure of this formula, one built by analogy with a form of YCoC, in space group P4_2/mmc, lies 92 meV per atom below the crystal."]}, "run_times": {"this_property": ["Our DFT code, r²SCAN single point with Bader charges (6 atoms, 960 k-points, spin-polarised): 2.4 min on 4 vCPUs (AMD EPYC)."]}}